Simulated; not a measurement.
{"formula": "RbK2PtO4", "space_group": "I-4m2", "property": "magnetic ground state among collinear orders", "method": {"name": "r²SCAN", "program": "dft", "known_error": "On insulators without a U in our tests, it told rightly whether a magnet has a net moment or is an antiferromagnet in 124 of 135, missed measured ordered moments by 0.4 μB on average, and gave an order to 9 of 22 that really have none. Its competing phases and elements may have used any of our builds. Put on one zero, their energies agreed within 0.13 meV per atom in nine of ten, but about one magnetic run in fifty ended in another state."}, "notes": ["The moments are spins alone, and a site's is that within a sphere whose radius is about 0.4 of its atom's shortest bond.", "The values with spin–orbit coupling rest on a further run, with no atom moved and the spins started along c. All the others leave it out.", "With spin–orbit coupling a gap in r²SCAN is usually too narrow, so it needn't be nearer the real one than the gap without.", "The magnetic orders were compared without spin–orbit coupling, which is strong on Pt, and can change which is lowest."], "caution": "Some of these results are doubtful; see the notes after them.", "values": {"magnetic_order": "antiferromagnetic", "kind_of_order_is_decided_in_this_method": true, "net_moment_μB_per_formula_unit": 0.0, "site_moments_μB": {"Pt": [0.85, -0.85], "O": [0.39, -0.39]}, "with_spin_orbit": {"sizes_of_spin_moments_μB": {"Pt": 0.81, "O": 0.38}}, "without_it_on_the_same_k_points": {"sizes_of_spin_moments_μB": {"Pt": 0.85, "O": 0.39}}, "list_of_orders": [{"order": "the ground state's order (spins opposed in all of the Pt–Pt pairs at 5.78 Å, none at 6.39 Å and none at 7.22 Å)", "energy_meV_per_magnetic_atom": -6.0}, {"order": "spins opposed in half of the Pt–Pt pairs at 5.78 Å, all at 6.39 Å and all at 7.22 Å", "energy_meV_per_magnetic_atom": -5.7}, {"order": "spins opposed in half of the Pt–Pt pairs at 5.78 Å, all at 6.39 Å and none at 7.22 Å", "energy_meV_per_magnetic_atom": -5.6}, {"order": "spins opposed in half of the Pt–Pt pairs at 5.78 Å, half at 6.39 Å and all at 7.22 Å", "energy_meV_per_magnetic_atom": -4.6}, {"order": "parallel spins", "energy_meV_per_magnetic_atom": 0}]}, "structure": {"cell": {"a": 6.392, "c": 7.218}, "sites": [["Rb", "2a", 0, 0, 0], ["K", "2b", 0, 0, 0.5], ["K", "2c", 0, 0.5, 0.25], ["Pt", "2d", 0, 0.5, 0.75], ["O", "8h", 0.2916, 0.7916, 0.25]], "relaxed_in": "r²SCAN", "starting_structure": "a calculated one from the Alexandria database"}, "ground_state": {"method": "r²SCAN", "program": "dft", "energy_above_hull_meV_per_atom": 3}, "notes_on_the_results": {"notes": ["By their coarse meshes of k-points, the list's energies can be several meV off.", "Spins are opposed in all of the Pt–Pt pairs at 5.78 Å and in none at 6.39 Å. The spins form alternating (001) layers, 3.6 Å apart.", "This is the lowest state found from seven collinear starts. The list's distances and energies, per Pt, are from rougher runs with fewer k-points, on the structure relaxed from parallel spins. With the full k-points, and relaxed only where that promised a gain, this state lies 5.9 meV per Pt below parallel spins. Relaxing this order promised next to no gain, so its structure is the one to which the parallel start relaxed. The list leaves out further states, from −3.1 up.", "Without a U, the gap in r²SCAN of a compound with moments on an open d shell can be several times too narrow."]}}